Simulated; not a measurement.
{"material": "amorphous Nb₀.₇Mg₀.₃O₂.₀₅ on 4H-SiC", "family": "amorphous insulators on GaN and silicon carbide", "design": {"channel": "4H-SiC", "host": "Nb", "guest": "Mg", "share": 0.3, "nitrogen": 0}, "what": "one cell of amorphous Nb₀.₇Mg₀.₃O₂.₀₅", "formula": "Mg10Nb24O70", "method": "Quenched from the melt with the learned potential PET-MAD, which also gave the vibrations, and relaxed with its cell in r²SCAN (our DFT code). The gap with vibrations is from one snapshot, so its difference from the gap at rest is noisy. A gap is at Γ. It passes over one filled level for every 20 anions, and up to as many empty ones that are spread over fewer than ten atoms. Our DFT code is version 0.2.0, and VASP is version 6.6.1, in our patched build r10. PET-MAD gives forces in two ways, as the gradient of its energy and by a quicker direct prediction, which needn't agree with it. This cell was quenched with the gradient, and the glasses in the method's own check against measurements with the direct forces. The optical permittivity is from r²SCAN in VASP.", "check_against_measurements": {"summary": "Barriers for holes were compared with 18 photoemission values from three groups, mostly of simple oxides on GaN. A change of insulator within one group's values was 0.63 eV off, against 1.03 eV for predicting no change, but among the metal oxides alone it was hardly better than predicting no change. Barriers for electrons failed the same check (1.6 eV off, no better than no change), and oxynitrides, the interface's own dipole and the other properties are unchecked.", "properties": {"barrier for holes": {"bar": "missed, with an error in a change of 0.63 eV, where 0.5 was allowed and predicting no change gives 1.03", "least_change_taken_as_resolved": "0.65 eV"}}, "failed": {"barrier for electrons": "an error in a change of 1.63 eV, against a bar of 0.50 and 1.60 for predicting no change"}}, "known_limit": "Against 12 measured cases on GaN and SiC, ten of this method's conduction edges were within about 0.8 eV, as often high as low. MgO's was about 3 eV too low, and that of an oxide of Al and Ti 1.5 eV too high. So a change in the barrier for electrons between insulators was no better than predicting none.", "caveats": ["By our own rule, a cell is partly crystallised if its cations' strongest Bragg peak is over half a perfect crystal's. Glassy ones have 0.15 to 0.4 of it, and some lie between.", "The hybrid's gaps of these glasses can miss those of real films by about 2 eV either way. Silica's is 9.9 eV against a measured 8.9 (Afanas'ev and Stesmans, 2000), and MgO's barriers on GaN are 2.3 eV for holes and 0.1 for electrons, against a measured 1.2 and 2.8 (Supardan and colleagues, 2019)."], "quench_ps": 14.7, "partly_crystallised": false, "density_g_cm3": 3.662, "optical_permittivity_zz": 3.659, "gap_ev": {"r2scan": 3.653, "hse06": 4.734, "dielectric_dependent_pbe0": 5.717, "dielectric_dependent_pbe0_with_vibrations": 5.049}, "cations": {"Mg": {"anions_around": 4.9, "median_bond_angstrom": 2.039}, "Nb": {"anions_around": 5.292, "median_bond_angstrom": 1.919}}, "largest_force_left_ev_angstrom": 0.017, "structure_from_learned_potential": {"lattice_angstrom": [[11.744, 0.0, 0.0], [0.0, 11.744, 0.0], [0.0, 0.0, 11.744]], "sites_fractional": [["Mg", 0.918, 0.5219, 0.3287], ["O", 0.784, 0.7991, 0.3915], ["O", 0.4123, 0.4874, 0.5501], ["Mg", 0.2936, 0.0178, 0.7796], ["O", 0.6151, 0.8781, 0.6184], ["O", 0.6028, 0.6654, 0.4716], ["O", 0.4788, 0.6706, 0.7402], ["O", 0.8278, 0.4212, 0.2248], ["O", 0.7608, 0.5505, 0.0108], ["O", 0.263, 0.3143, 0.4892], ["O", 0.3156, 0.5494, 0.7891], ["O", 0.8667, 0.5458, 0.7647], ["O", 0.8495, 0.8688, 0.6235], ["O", 0.5317, 0.0953, 0.4641], ["Nb", 0.8751, 0.9448, 0.4845], ["Mg", 0.6105, 0.7058, 0.6385], ["O", 0.2093, 0.0746, 0.5163], ["O", 0.6817, 0.7961, 0.0272], ["Mg", 0.9992, 0.9976, 0.8701], ["Nb", 0.9181, 0.7859, 0.2658], ["O", 0.8026, 0.2313, 0.0987], ["Mg", 0.464, 0.2604, 0.8918], ["Nb", 0.6715, 0.6986, 0.3312], ["O", 0.0521, 0.7679, 0.1638], ["O", 0.484, 0.9153, 0.0277], ["O", 0.0832, 0.8549, 0.9223], ["O", 0.8512, 0.0538, 0.7769], ["Nb", 0.6465, 0.2076, 0.1265], ["O", 0.3827, 0.7691, 0.1629], ["O", 0.994, 0.2272, 0.1939], ["O", 0.6938, 0.1423, 0.6243], ["O", 0.9756, 0.6292, 0.9659], ["Nb", 0.0917, 0.7327, 0.0143], ["Nb", 0.3035, 0.4276, 0.4091], ["O", 0.6727, 0.0541, 0.0622], ["Nb", 0.7119, 0.498, 0.1459], ["O", 0.0123, 0.3689, 0.3676], ["O", 0.0385, 0.5126, 0.1926], ["Nb", 0.9567, 0.1976, 0.0301], ["Mg", 0.7808, 0.6907, 0.9222], ["O", 0.8452, 0.8803, 0.1755], ["Mg", 0.7721, 0.4696, 0.6509], ["Nb", 0.7822, 0.1997, 0.7781], ["Nb", 0.5419, 0.0374, 0.9497], ["Nb", 0.5661, 0.4751, 0.4544], ["O", 0.4249, 0.8587, 0.4478], ["Nb", 0.3537, 0.6902, 0.8571], ["O", 0.2119, 0.187, 0.7449], ["O", 0.0877, 0.3314, 0.0354], ["Nb", 0.54, 0.7642, 0.0887], ["Nb", 0.9376, 0.3326, 0.5059], ["Nb", 0.3883, 0.7576, 0.3192], ["Nb", 0.4545, 0.5065, 0.7033], ["O", 0.6044, 0.6297, 0.1699], ["O", 0.0872, 0.6601, 0.7641], ["O", 0.7127, 0.7349, 0.77], ["O", 0.8516, 0.8573, 0.8854], ["O", 0.3952, 0.9907, 0.6527], ["O", 0.4721, 0.6819, 0.968], ["O", 0.201, 0.5501, 0.4663], ["O", 0.6361, 0.965, 0.8381], ["O", 0.7563, 0.0304, 0.4307], ["O", 0.6464, 0.2025, 0.8566], ["O", 0.2945, 0.8245, 0.8026], ["O", 0.4095, 0.6117, 0.3542], ["O", 0.4186, 0.0907, 0.8649], ["O", 0.6392, 0.3398, 0.4973], ["Nb", 0.1129, 0.1116, 0.618], ["O", 0.6642, 0.5196, 0.3358], ["O", 0.6645, 0.2001, 0.2822], ["O", 0.5651, 0.8064, 0.2709], ["O", 0.8342, 0.2356, 0.4328], ["O", 0.0888, 0.1431, 0.9298], ["O", 0.2278, 0.7724, 0.3438], ["O", 0.507, 0.1833, 0.0417], ["O", 0.8256, 0.3136, 0.6694], ["O", 0.6199, 0.3735, 0.1077], ["O", 0.2335, 0.6719, 0.9811], ["O", 0.1277, 0.7783, 0.5728], ["O", 0.4896, 0.3828, 0.7831], ["O", 0.6139, 0.5242, 0.632], ["O", 0.4626, 0.3937, 0.3661], ["Mg", 0.79, 0.9374, 0.0323], ["Nb", 0.6718, 0.174, 0.4763], ["O", 0.2357, 0.3875, 0.2606], ["O", 0.8736, 0.4778, 0.5134], ["O", 0.0922, 0.4104, 0.8144], ["O", 0.8856, 0.2581, 0.8941], ["Nb", 0.4966, 0.9584, 0.5476], ["O", 0.0487, 0.2677, 0.5984], ["Nb", 0.135, 0.6932, 0.4473], ["Nb", 0.0898, 0.3716, 0.1972], ["Nb", 0.0075, 0.5469, 0.8254], ["Mg", 0.8436, 0.2597, 0.2665], ["O", 0.9823, 0.8909, 0.3748], ["O", 0.9937, 0.6621, 0.3843], ["O", 0.9701, 0.0542, 0.546], ["O", 0.3058, 0.3058, 0.9303], ["Mg", 0.1353, 0.8191, 0.7331], ["O", 0.9218, 0.0462, 0.0183], ["O", 0.8169, 0.6486, 0.2455], ["Nb", 0.7564, 0.8873, 0.7597], ["Nb", 0.1701, 0.2768, 0.8733], ["O", 0.118, 0.9875, 0.7344]]}, "structure_after_r2scan": {"lattice_angstrom": [[12.263, 0.163, -0.117], [0.163, 11.648, 0.013], [-0.117, 0.013, 11.41]], "sites_fractional": [["Mg", 0.9263, 0.5158, 0.3443], ["O", 0.7876, 0.8115, 0.3743], ["O", 0.4069, 0.4948, 0.5514], ["Mg", 0.3105, 0.0244, 0.7753], ["O", 0.6099, 0.8915, 0.6057], ["O", 0.6231, 0.6769, 0.4728], ["O", 0.4751, 0.6859, 0.7361], ["O", 0.8373, 0.4205, 0.23], ["O", 0.7852, 0.5628, 0.0137], ["O", 0.3037, 0.2822, 0.5237], ["O", 0.3211, 0.5682, 0.7904], ["O", 0.862, 0.5621, 0.783], ["O", 0.8377, 0.8816, 0.6048], ["O", 0.5309, 0.1115, 0.4561], ["Nb", 0.8626, 0.9576, 0.4618], ["Mg", 0.5997, 0.7195, 0.6367], ["O", 0.1883, 0.0505, 0.5261], ["O", 0.6782, 0.8026, 0.0072], ["Mg", 0.9821, 0.9797, 0.8729], ["Nb", 0.9255, 0.775, 0.2613], ["O", 0.8026, 0.2289, 0.0992], ["Mg", 0.4311, 0.2743, 0.9025], ["Nb", 0.6787, 0.7053, 0.3257], ["O", 0.0674, 0.7548, 0.1787], ["O", 0.4927, 0.928, 0.0133], ["O", 0.0761, 0.8426, 0.929], ["O", 0.8447, 0.0558, 0.7743], ["Nb", 0.6495, 0.2221, 0.1173], ["O", 0.3935, 0.7868, 0.1583], ["O", 0.9819, 0.2096, 0.2101], ["O", 0.6951, 0.1519, 0.6234], ["O", 0.0131, 0.6013, 0.9842], ["Nb", 0.1063, 0.7238, 0.0252], ["Nb", 0.3082, 0.3924, 0.4258], ["O", 0.6706, 0.0588, 0.0632], ["Nb", 0.7303, 0.506, 0.1452], ["O", 0.0056, 0.3509, 0.3859], ["O", 0.0512, 0.4941, 0.2186], ["Nb", 0.9503, 0.1865, 0.04], ["Mg", 0.7803, 0.6937, 0.9057], ["O", 0.86, 0.8341, 0.1355], ["Mg", 0.7712, 0.4927, 0.6559], ["Nb", 0.7829, 0.2051, 0.7815], ["Nb", 0.5514, 0.0538, 0.9389], ["Nb", 0.5563, 0.4932, 0.4447], ["O", 0.4232, 0.8742, 0.4295], ["Nb", 0.3587, 0.7067, 0.8603], ["O", 0.1966, 0.1565, 0.7558], ["O", 0.0775, 0.3084, 0.0506], ["Nb", 0.5503, 0.781, 0.083], ["Nb", 0.9261, 0.329, 0.5264], ["Nb", 0.3946, 0.7603, 0.314], ["Nb", 0.4559, 0.5174, 0.705], ["O", 0.6262, 0.6415, 0.1621], ["O", 0.0796, 0.6534, 0.763], ["O", 0.7111, 0.7432, 0.7548], ["O", 0.8488, 0.8562, 0.8725], ["O", 0.3987, 0.0025, 0.6411], ["O", 0.477, 0.6889, 0.9698], ["O", 0.2008, 0.5156, 0.4682], ["O", 0.6395, 0.9755, 0.8273], ["O", 0.7476, 0.0463, 0.4089], ["O", 0.6595, 0.2042, 0.8677], ["O", 0.2903, 0.8423, 0.8034], ["O", 0.4584, 0.6231, 0.3506], ["O", 0.4283, 0.1084, 0.8542], ["O", 0.6212, 0.349, 0.4926], ["Nb", 0.0903, 0.0921, 0.6227], ["O", 0.6621, 0.5189, 0.3333], ["O", 0.6614, 0.2192, 0.2777], ["O", 0.5783, 0.8195, 0.26], ["O", 0.818, 0.2501, 0.4415], ["O", 0.0702, 0.1263, 0.9325], ["O", 0.2454, 0.732, 0.34], ["O", 0.5117, 0.1999, 0.0367], ["O", 0.8177, 0.3291, 0.674], ["O", 0.6383, 0.3885, 0.0927], ["O", 0.2493, 0.685, 0.9866], ["O", 0.1608, 0.7528, 0.5738], ["O", 0.4781, 0.394, 0.7969], ["O", 0.606, 0.531, 0.6321], ["O", 0.4524, 0.4025, 0.361], ["Mg", 0.784, 0.9358, 0.0256], ["Nb", 0.665, 0.1909, 0.4727], ["O", 0.2249, 0.3363, 0.2881], ["O", 0.8812, 0.4847, 0.5242], ["O", 0.0816, 0.3989, 0.8151], ["O", 0.8869, 0.2572, 0.8965], ["Nb", 0.4951, 0.9734, 0.5334], ["O", 0.034, 0.2575, 0.6213], ["Nb", 0.1493, 0.6666, 0.4466], ["Nb", 0.0837, 0.3456, 0.2214], ["Nb", 0.0057, 0.5425, 0.8295], ["Mg", 0.8372, 0.2581, 0.2721], ["O", 0.9679, 0.9053, 0.3496], ["O", 0.0047, 0.6625, 0.3919], ["O", 0.9546, 0.0659, 0.525], ["O", 0.2777, 0.2897, 0.939], ["Mg", 0.1357, 0.8102, 0.7342], ["O", 0.9117, 0.0364, 0.0244], ["O", 0.8238, 0.638, 0.2612], ["Nb", 0.7542, 0.8961, 0.7447], ["Nb", 0.1481, 0.259, 0.878], ["O", 0.0705, 0.965, 0.7243]]}, "run_times": ["r²SCAN and HSE06 on the channel's crystal in our DFT code (8 atoms): 8 s on 16 vCPUs (Intel Xeon).", "melt and quench of the insulator on the channel with PET-MAD, 10 runs (275 atoms): 616 to 1,737 s each on 16 vCPUs (AMD EPYC, Intel Xeon).", "r²SCAN relaxation of the stack in our DFT code, 10 runs (371 atoms): 213 to 599 s each on 16 vCPUs (AMD EPYC, Intel Xeon).", "melt, quench and vibrations of the glass with PET-MAD, on its energy's gradient, 6 runs (104 atoms): 3,598 to 3,818 s each on 4 vCPUs (AMD EPYC).", "r²SCAN relaxation of the glass in our DFT code, 6 runs (104 atoms): 143 to 731 s each on 16 vCPUs (AMD EPYC, Intel Xeon).", "levels of the glass in our DFT code, once with HSE06 and twice with dielectric-dependent PBE0, 6 runs (104 atoms): 203 to 387 s each on 16 vCPUs (AMD EPYC, Intel Xeon)."]}